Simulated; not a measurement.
{"formula": "La2RuAgC", "space_group": "P4/mmm", "property": "phonon-limited electrical resistivity", "method": {"name": "An attempt at harmonic phonons and their coupling to the electrons by linear response in r²SCAN, without spin–orbit coupling", "program": "dft", "known_error": "In our tests, several metals that have been made had an imaginary phonon in PBEsol, and of the 48 that didn't, three had one in r²SCAN."}, "structure": {"cell": {"a": 5.359, "c": 3.899}, "sites": [["La", "2e", 0, 0.5, 0.5], ["Ru", "1a", 0, 0, 0], ["Ag", "1c", 0.5, 0.5, 0], ["C", "1b", 0, 0, 0.5]], "relaxed_in": "r²SCAN", "starting_structure": "a calculated one from the Alexandria database"}, "values": {"resistivity_300K_microohm_cm": null}, "ground_state": {"method": "r²SCAN", "program": "dft", "energy_above_hull_meV_per_atom": 9, "magnetic_order": "none"}, "notes_on_the_results": {"notes": ["No value is given. In r²SCAN it has an imaginary harmonic phonon, of 1.4i meV at q = (0.5, 0.5, 0.5) in the reciprocal axes of the cell that is given, which is small enough to be an error of the meshes or the functional. Over the two modes of that frequency, Ag has 54% of the atoms' mean square displacement, Ru 34% and La 12%. That displacement is 88% in the plane of a and b and 12% along c. Of the mean square motion between Ag and its nearest neighbours (La), 12% is along the bonds and the rest across them. There were 3 runs, in which the phonons' mesh, the k-points and the Fermi surface's mesh stood for supercells of the following widths. At 12, 35 and 86 Å, some phonons came out imaginary between the calculated wavevectors. At 13, 40 and 93 Å, a calculated phonon was imaginary, at 1.4i meV. At 13, 53 and 93 Å, the same happened."]}, "run_times": {"this_property": ["r²SCAN single point, 2 runs (5 atoms): 6 s (72 k-points) and 22 s (784 k-points) on 4 vCPUs (Intel Xeon).", "r²SCAN relaxation (5 atoms, 320 k-points, 3 steps): 13 s on 4 vCPUs (Intel Xeon).", "r²SCAN DFPT electron–phonon coupling with its ground state, Boltzmann resistivity and Eliashberg equations, completed despite an imaginary phonon, 2 runs (5 atoms): 7.1 min (9×9×9 k-mesh, 3×3×3 q-mesh, 22×22×22 fine k- and q-mesh) and 8.3 min (1,024 k-points, 16-point q-mesh, 5,488-point fine k- and q-mesh) on 60 vCPUs (Intel Xeon).", "r²SCAN DFPT electron–phonon coupling with its ground state, Boltzmann resistivity and Eliashberg equations, completed despite an imaginary phonon (5 atoms, 432 k-points, 16-point q-mesh, 5,488-point fine k- and q-mesh): 15 min on 16 vCPUs (Intel Xeon).", "Together these used 19 vCPU-hours."]}}